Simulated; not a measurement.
{"formula": "Pd15Cu4In", "space_group": "P4/mmm", "property": "electric field gradients and quadrupole couplings", "method": {"name": "r²SCAN", "program": "dft", "known_error": "In our tests on 74 crystals, 83 quadrupole couplings of various elements lay typically 10% from the measured ones, and within 25% four times in five, though small ones can be far off."}, "notes": ["Spin–orbit coupling is left out, which can move the gradients at and beside In. In our tests it moved some heavy elements' by next to nothing, and Bi's in Bi₂Se₃ by over half."], "caution": "Some of these results are doubtful; see the notes after them.", "values": {"sites": null}, "structure": {"cell": {"a": 3.883, "c": 19.237}, "sites": [["Pd", "1a", 0, 0, 0], ["Pd", "2e", 0, 0.5, 0.5], ["Pd", "2g", 0, 0, 0.2061], ["Pd", "2g", 0, 0, 0.4023], ["Pd", "4i", 0, 0.5, 0.1073], ["Pd", "4i", 0, 0.5, 0.3041], ["Cu", "2h", 0.5, 0.5, 0.2058], ["Cu", "2h", 0.5, 0.5, 0.4018], ["In", "1c", 0.5, 0.5, 0]], "relaxed_in": "r²SCAN", "starting_structure": "a calculated one from the Alexandria database"}, "ground_state": {"method": "r²SCAN", "program": "dft", "energy_above_hull_meV_per_atom": 14, "magnetic_order": "none"}, "notes_on_the_results": {"notes": ["The gradients are for atoms at rest. Vzz is the tensor's principal value of largest size, in 10²¹ V/m², and η its asymmetry. C_Q is the size of eQVzz/h, for ⁶³Cu, which has spin 3/2 and Q = −220 mb (Stone, IAEA, INDC(NDS)-0833, 2021). A site's number counts its element's sites in the structure's order. None is given as a value, since a gradient at Cu didn't settle.", "At Cu1, Vzz = −0.117 along c and η = 0, so ⁶³Cu has C_Q = 0.625 MHz and its NQR line at 0.313 MHz. A coarser mesh of k-points changes it by 30%.", "The gradient at Cu2 didn't settle, since its Vzz of about −0.15 changes by 0.06 on a coarser mesh of k-points.", "By Löwdin's projections, Cu1's d orbitals hold 9.76 electrons, and dxy + dx²−y² − (dxz + dyz)/2 − dz² is 0.00, with z along the axis of Vzz. These counts move charge from anions to cations, so they compare only between sites with like neighbours, and to about 0.03 electron. A positive imbalance makes Vzz more positive, but uneven p orbitals, which aren't counted, often outweigh it.", "Vzz at other sites: Pd1 −5.41, Pd2 +1.28, Pd3 +1.21, Pd4 +1.54, Pd5 −1.54, Pd6 +1.31 (with η = 0.83, so of unsure sign), In −0.21. Vzz at In is unsure, since it changes much with the k-points.", "At another element's site that isn't called unsure, a coarser mesh of k-points may change the gradient by up to a quarter, or by 0.04 × 10²¹ V/m² where it is small."]}, "run_times": {"this_property": ["r²SCAN single point with electric field gradients, 2 runs (20 atoms): 33 s (324 k-points) and 75 s (676 k-points) on 16 vCPUs (Intel Xeon).", "r²SCAN single point (20 atoms, 864 k-points): 97 s on 16 vCPUs (Intel Xeon).", "Together these used 55 vCPU-minutes."]}}